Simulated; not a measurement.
{"formula": "NaZnZr2F11", "space_group": "C2/m", "property": "vacancy", "of": {"defect": "F vacancy", "charge": 0}, "method": {"name": "r²SCAN supercell, relaxed in a fixed cell", "program": "dft", "known_error": "In 25 pure metals the vacancy's energy was 0.3 eV from the measured one on average and up to 1.1 eV off, and five vacancies other than O's in compounds with a gap were 0.2 to 1.1 eV too low; no alloy or metallic compound was checked, and of magnetic compounds only two oxides, whose O vacancies were 0.3 and 0.9 eV too high."}, "notes": ["Only the neutral defect was calculated, though in a crystal with a gap a charged one may cost less.", "An element's sites are numbered in the order in which the structure lists them.", "The remaining notes are on the crystal's structure and ground state.", "The gap of a halide in r²SCAN is typically 25 to 35% too narrow, by our tests."], "values": {"formation_energy_with_its_atom_put_in_its_element_eV": null, "element_as": null, "change_of_net_moment_muB": null}, "structure": {"cell": {"a": 9.111, "b": 6.712, "c": 7.77, "beta": 116.36}, "sites": [["Na", "2a", 0, 0, 0], ["Zn", "2c", 0, 0, 0.5], ["Zr", "4i", 0.4935, 0, 0.764], ["F", "2d", 0, 0.5, 0.5], ["F", "4g", 0, 0.3277, 0], ["F", "4i", 0.2456, 0, 0.6506], ["F", "4i", 0.2673, 0, 0.1068], ["F", "8j", 0.0171, 0.2043, 0.3133]], "relaxed_in": "r²SCAN", "starting_structure": "a measured one from the Crystallography Open Database"}, "ground_state": {"method": "r²SCAN", "program": "dft", "energy_above_hull_meV_per_atom": 4, "magnetic_order": "none"}, "notes_on_the_results": {"notes": ["Its energy isn't settled. Of the 37 atoms over 5.0 Å away, it moves 1 by more than the 0.5 Å that is allowed. The largest such move is Na's 0.53 Å, so the supercell may be too small for it, or the crystal unstable. In a supercell of 75 atoms that repeats every 10.3 Å, the calculation gave 6.18 eV for the vacancy on F5, against F₂ molecules. The vacancy is set against the supercell relaxed without it, which lies 0.06 eV under the undistorted crystal. The cell's net moment changed by 1.00 μB. A lone vacancy's energy in this crystal may be very different, so nothing here counts as a value. A learned potential (PET-OMat) gave DFT its first guess."]}, "run_times": {"this_property": ["The learned potential PET-OMat, relaxations of a supercell with a vacancy (74 atoms, 5 defect positions): 3.2 min on 16 vCPUs (AMD EPYC).", "r²SCAN relaxation in a fixed cell, 21 runs (8 k-points): from 32 s (75 atoms, 6 steps) to 2.6 min (74 atoms, spin-polarised, 9 steps) on 16 vCPUs (Intel Xeon), summing to 29 min.", "r²SCAN single point, 30 runs: from 23 s (74 atoms, 8 k-points, spin-polarised) to 98 s (74 atoms, 18 k-points, spin-polarised) on 16 vCPUs, summing to 28 min.", "r²SCAN single point, 2 runs (15 atoms): 12 s (40 k-points) and 19 s (90 k-points) on 4 vCPUs (Intel Xeon).", "Together these used 16 vCPU-hours.", "Its runs, timed or not, include those on the perfect crystal, but not any shared ones behind its element's energy."]}}